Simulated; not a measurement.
{"formula": "Ca3CdSe4", "space_group": "P4/mmm", "property": "spin–orbit splittings at the band edges", "method": {"name": "r²SCAN with spin–orbit coupling", "program": "dft", "known_error": "In our tests on 11 semiconductors with no atom heavier than tellurium, r²SCAN's split-off energies were typically 5% under the measured ones (in Carrier and Wei, arXiv:cond-mat/0403409), while its gaps are usually too narrow, and its spin splittings have had only one test against measurement (Sakano et al., arXiv:1205.3005)."}, "notes": ["The bands, and so the gap, were made self-consistent with spin–orbit coupling, with no atom moved.", "The crystal has an inversion, which with time reversal keeps every level twofold, so no band's spins are split.", "The remaining notes are on the crystal's structure and ground state.", "The gap in r²SCAN+rVV10 is typically 20 to 30% too narrow, by our tests."], "structure": {"cell": {"a": 4.138, "c": 11.686}, "sites": [["Ca", "1a", 0, 0, 0], ["Ca", "2h", 0.5, 0.5, 0.2538], ["Cd", "1b", 0, 0, 0.5], ["Se", "1c", 0.5, 0.5, 0], ["Se", "1d", 0.5, 0.5, 0.5], ["Se", "2g", 0, 0, 0.255]], "relaxed_in": "r²SCAN+rVV10", "starting_structure": "a calculated one from the Alexandria database"}, "values": {"r²SCAN_gap_without_the_coupling_eV": 1.55, "r²SCAN_gap_with_the_coupling_eV": 1.54, "valence_top_at": "X", "conduction_bottom_at": "Γ", "valence_spin_splitting_meV": 0, "valence_spin_splitting_coefficient_α_eV_Å": 0, "conduction_spin_splitting_meV": 0, "conduction_spin_splitting_coefficient_α_eV_Å": 0}, "ground_state": {"method": "r²SCAN+rVV10", "program": "dft", "energy_above_hull_meV_per_atom": 33, "magnetic_order": "none"}, "notes_on_the_results": {"notes": ["Without the coupling, neither edge is a threefold level that lies clear of the other bands, so no split-off energy is given."]}, "run_times": {"this_property": ["r²SCAN single point, 2 runs (8 atoms): 8 s (50 k-points) and 16 s (196 k-points) on 4 vCPUs (Intel Xeon).", "r²SCAN single point with band energies, 2 runs (8 atoms, 50 k-points): 12 s (bands at 11 k-points) and 14 s (bands at 41 k-points) on 4 vCPUs (Intel Xeon).", "r²SCAN+SOC single point with band energies (8 atoms, 50 k-points, with a search for the band edges over many further k-points): 11 s on 16 vCPUs (Intel Xeon).", "Together these used 6.3 vCPU-minutes."]}}